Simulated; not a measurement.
{"formula": "FeNbN", "space_group": "P4/nmm", "property": "optical response and colour of a metal", "method": {"name": "r²SCAN", "program": "dft", "known_error": "In our tests on 21 metals, its reflectance near 633 nm missed the measured one by 4 percentage points in the median, but by 19 to 28 in copper, TiN and AuAl₂, and in an earlier test by 38 in VN."}, "notes": ["The spectrum is that of independent particles, without local fields or spin–orbit coupling. The free electrons' damping isn't calculated, but taken as 0.1 eV. The transitions between bands are smeared by 0.1 eV, and their lifetimes, which would smooth peaks and dips, are left out.", "A reflectance is a flat surface's at normal incidence, and the colour is that of its mirror reflection in daylight. They and ε are means over polarisations. The film is free-standing and has that mean ε, and the sunlight is AM1.5G. The sphere is far smaller than the wavelength, and a value for a range is a mean over photon energy.", "These are the figures of the magnetic order that is given, and can change much with that order. The plasma energy and colour can be far off if the moments are false.", "The lowest plasmon is taken as the first energy at which ε₁ rises through zero with an ε₂ under 2, or under 5 if that zero is sharp. The strongest peak of energy loss can lie far higher. Over 8 eV ε₁ often grazes zero, so the plasmon can be many eV wide, and another zero could have counted. Its energy hasn't been tested against measurement.", "The remaining notes are on the crystal's structure and ground state.", "r²SCAN can give a metal moments that are too large, or that the real one lacks, and can choose the wrong order.", "r²SCAN puts the magnetic metals Cr, Fe and Co too low in energy beside many of their compounds, so this crystal's energy above the hull may be too high."], "values": {"unscreened_plasma_energy_of_free_electrons_eV": 4.79, "least_unscreened_plasma_energy_over_polarisations_eV": 2.39, "polarisation_of_plasmon_and_onset": "across c", "lowest_plasmon_eV": 16.57, "interband_onset_eV": null, "reflectance_percent": {"450 nm": 49, "550 nm": 48, "633 nm": 49, "650 nm": 50}, "permittivity_at_633_nm": {"ε1": 3.4, "ε2": 19}, "interband_ε2": {"0.5 eV": 32, "0.75 eV": 25, "1 eV": 19, "1.25 eV": 20, "1.5 eV": 25, "2 eV": 18, "3 eV": 16, "5 eV": 9.6}, "colour_CIELAB": {"L*": 75, "a*": 1, "b*": 0, "C*": 1}, "sunlight_absorbed_by_an_opaque_piece_percent": 45, "daylight_through_a_10_nm_film_percent": 25, "width_of_hyperbolic_range_eV": 0.24, "absorption_of_a_small_sphere_in_water_um2_per_um3": {"400 to 700 nm": 13, "700 to 1350 nm": 6.1}, "mean_interband_ε2_from_800_to_2500_nm": 23}, "structure": {"origin_choice": 2, "cell": {"a": 3.03, "c": 7.279}, "sites": [["Fe", "2c", 0.25, 0.25, 0.0849], ["Nb", "2c", 0.25, 0.25, 0.6794], ["N", "2c", 0.25, 0.25, 0.3659]], "relaxed_in": "r²SCAN", "starting_structure": "a calculated one from the Alexandria database"}, "ground_state": {"method": "r²SCAN", "program": "dft", "energy_above_hull_meV_per_atom": 70, "magnetic_order": "ferromagnetic"}, "notes_on_the_results": {"notes": ["The free electrons' plasma energy is 4.79 eV (5.6 across c and 2.4 along c). The plasmon is given for light polarised across c, where the crystal conducts best. That polarisation's ε₁ first rises through zero at 1.49 eV, but with an ε₂ of 17 that is too damped to count as a plasmon. The lowest zero that is sharp, or has little loss, is the plasmon at 16.57 eV.", "Up to 8 eV, the mean ε₂ of the transitions between bands has a local peak of 26 at 1.5 eV. For light polarised across c, the ε₂ of the transitions between bands is already over 1 at 0.3 eV, the lowest energy that is looked at, so no onset is given. A clear window, in which it stays under 1 just above the plasmon, is looked for only where the plasmon lies under 5 eV.", "At 633 nm, depending on the polarisation, it reflects 46% across c and 56% along c, a contrast of 9 points by the unrounded values.", "The absorption of a small sphere of it in water has no strong, clear peak between 0.5 and 5 eV, but rises to 55 μm² per μm³ by 5 eV. The sphere's plasmon needs ε₁ near −3.5 and a small ε₂.", "From 0.52 eV to 0.76 eV the crystal is hyperbolic: ε₁ is negative for one polarisation and positive for another, and in both larger in size than ε₂. The loss matters least at 0.64 eV, where ε is −64 + 38i across c and 33 + 21i along c. Its lower end is set by the positive ε₁, and just beyond it ε is 20 + 21i along c. Its upper end is set by the positive ε₁, and just beyond it ε is 35 + 36i along c."]}, "run_times": {"this_property": ["r²SCAN single point with independent-particle optics (6 atoms, 1,296 k-points, 324-point k-mesh for the optics, 80 bands, k·p interpolation between the k-points, spin-polarised): 65 s on 4 vCPUs (AMD EPYC)."]}}